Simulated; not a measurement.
{"formula": "C5H6N3NaO7", "space_group": "P2_1/m", "property": "band gap", "method": {"name": "HSE06, without phonons or spin–orbit coupling, but for the values that name the coupling", "program": "dft", "known_error": "In our tests on 150 semiconductors to which it gave 1 to 4 eV, HSE06 missed the measured gap by 0.3 eV on average, and was up to about 1 eV too narrow in ionic ones."}, "notes": ["HSE06's band edges were sought on its k-mesh, at points where the ground state's bands lie at or near their edges, and where its own levels pointed to a narrower gap. So a place that symmetry doesn't fix is usually taken from those bands, and is only rough.", "Coordinates of k are in the reciprocal axes of the conventional cell."], "values": {"band_gap_eV": 3.28, "gap_type": "indirect, but nearly direct", "valence_top_at": "near k = (0.25, 0.5, −0.5)", "conduction_bottom_at": "zone-boundary point k = (0.5, 0, −0.5)", "least_direct_gap_eV": 3.3, "least_direct_gap_at": "near k = (0.33, 0, −0.33)", "band_gap_with_spin_orbit_eV": 3.28}, "structure": {"cell": {"a": 3.493, "b": 13.997, "c": 8.88, "beta": 103.92}, "sites": [["Na", "2e", 0.0243, 0.25, 0.3265], ["C", "2e", 0.3023, 0.25, 0.7515], ["C", "4f", 0.194, 0.1689, 0.9878], ["C", "4f", 0.2605, 0.1647, 0.8403], ["O", "2e", 0.3603, 0.25, 0.6191], ["O", "4f", 0.1902, 0.0017, 0.8471], ["O", "4f", 0.4271, 0.6428, 0.6109], ["O", "4f", 0.4175, 0.061, 0.662], ["N", "2e", 0.1612, 0.25, 0.0629], ["N", "4f", 0.2899, 0.0707, 0.7796], ["H", "4f", 0.1724, 0.1027, 0.0484], ["H", "4f", 0.4594, 0.6477, 0.5055], ["H", "4f", 0.419, 0.5748, 0.6311]], "relaxed_in": "r²SCAN+rVV10", "starting_structure": "a measured one from the Crystallography Open Database"}, "ground_state": {"method": "r²SCAN+rVV10", "program": "dft", "energy_above_hull_meV_per_atom": 450, "band_gap_eV": 2.27, "magnetic_order": "none"}, "notes_on_the_results": {"notes": ["Spin–orbit coupling doesn't change the gap in r²SCAN on this structure, and so is taken not to change HSE06's.", "The remaining notes are on the crystal's structure and ground state.", "Its volume ends 8% smaller than in the measured structure from which it began. The calculation leaves out thermal and zero-point expansion."]}, "run_times": {"this_property": ["HSE06 single point with band energies (44 atoms, 24 k-points, bands at 7 k-points): 54 s on 16 vCPUs (AMD EPYC).", "r²SCAN single point (44 atoms, 20 k-points): 18 s on 4 vCPUs (AMD EPYC).", "r²SCAN single point (44 atoms, 96 k-points): 21 s on 16 vCPUs (AMD EPYC).", "r²SCAN single point with band energies, 3 runs (44 atoms, 20 k-points): from 7 s (bands at 10 k-points) to 14 s (bands at 64 k-points) on 16 vCPUs (AMD EPYC), summing to 33 s.", "r²SCAN+SOC single point with band energies (44 atoms, 20 k-points, with a search for the band edges over many further k-points): 19 s on 16 vCPUs (AMD EPYC).", "Together these used 35 vCPU-minutes.", "Of these, the runs added for a study of the band edges with spin–orbit coupling (methods run: r²SCAN, r²SCAN+SOC) used 21 vCPU-minutes.", "A calculation may also rest on runs that weren't added for it."]}}